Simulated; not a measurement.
{"formula": "Rb2KGaBr4", "space_group": "P2/m", "property": "band gap", "method": {"name": "HSE06, without phonons or spin–orbit coupling, but for the values that name the coupling", "program": "dft"}, "notes": ["Coordinates of k are in the reciprocal axes of the conventional cell."], "values": {"band_gap_eV": 4.18, "gap_type": "indirect", "valence_top_at": "zone-boundary point k = (0, 0.5, 0.5)", "conduction_bottom_at": "zone-boundary point k = (0, 0, 0.5)", "least_direct_gap_eV": 4.32, "least_direct_gap_at": "zone-boundary point k = (0, 0, 0.5)", "band_gap_with_spin_orbit_eV": 4.16}, "structure": {"cell": {"a": 8.093, "b": 4.679, "c": 8.098, "beta": 109.44}, "sites": [["Rb", "1a", 0, 0, 0], ["Rb", "1e", 0.5, 0.5, 0], ["K", "1f", 0, 0.5, 0.5], ["Ga", "1g", 0.5, 0, 0.5], ["Br", "2m", 0.2497, 0, 0.7324], ["Br", "2n", 0.2615, 0.5, 0.2705]], "relaxed_in": "r²SCAN+rVV10", "starting_structure": "a calculated one from the Alexandria database"}, "ground_state": {"method": "r²SCAN+rVV10", "program": "dft", "energy_above_hull_meV_per_atom": 83, "band_gap_eV": 3.63, "magnetic_order": "none"}, "notes_on_the_results": {"notes": ["The gap with spin–orbit coupling is HSE06's, less the 0.02 eV that the coupling takes from the gap in r²SCAN on this structure."], "on_the_method": {"known_error": "In our tests on ten ionic halides to which it gave 4 to 6 eV, HSE06 was 1.1 to 2.6 eV narrower than the measured band gap."}}, "run_times": {"this_property": ["HSE06 single point with band energies (8 atoms, 16 k-points, bands at 3 k-points): 9 s on 16 vCPUs (Intel Xeon).", "r²SCAN single point, 2 runs (8 atoms): 9 s (32 k-points) and 11 s (128 k-points) on 4 vCPUs (Intel Xeon).", "r²SCAN single point with band energies (8 atoms, 32 k-points, bands at 96 k-points): 8 s on 16 vCPUs (AMD EPYC).", "r²SCAN single point with band energies (8 atoms, 32 k-points, bands at 45 k-points): 12 s on 4 vCPUs (Intel Xeon).", "r²SCAN+SOC single point with band energies (8 atoms, 32 k-points, with a search for the band edges over many further k-points): 10 s on 16 vCPUs (Intel Xeon).", "Together these used 9.3 vCPU-minutes.", "Of these, the runs added for a study of the band edges with spin–orbit coupling (methods run: r²SCAN, r²SCAN+SOC) used 6.9 vCPU-minutes.", "A calculation may also rest on runs that weren't added for it."]}}